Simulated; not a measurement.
{"series": "Guests making the same hops into vacancies of amorphous WSi₂, in which only the guest changes", "guest": "P", "host": "amorphous WSi₂", "what": "One P atom on a site of W, hopping into a vacancy of that site's element beside it. A real glass needn't diffuse by vacancies, which can close up, above all when it's warm.", "method": "Plane-wave PAW DFT in our DFT code, in neutral cells at the host's own lattice, with a Gaussian smearing of 0.1 eV and no vibrational terms. r²SCAN relaxed the atoms to about 0.025 eV/Å, and ran climbing-image elastic bands to 0.06, at the one k-point (¼, ¼, ¼) and without the program's default test that a top has only one unstable direction. Its energies are single points with a search for lower electronic states, on a shifted 2×2×2 mesh, with a smooth cutoff centred on 510 eV, and are extrapolated to no smearing. PBEsol and RPBE have the same structures, scaled to the host's volume in that functional, with no relaxation or search of their own, so a very low barrier can come out negative. They start from r²SCAN's state, or for a foreign guest from V to Ni afresh, with a moment on it.", "search": "The learned potential PET-MAD-S 1.6 tried 24 random vacancies, each with up to three of its nearest like atoms. 23 stayed open at both ends of a hop with a barrier, and each took its easiest such hop. r²SCAN ran 12 of them for the host's own atom, and these are among those that it confirmed. So they aren't a fair sample of all its sites, and probably favour that atom over a guest. A guest starts from that atom's band. The potential also relaxed three bowed paths for it, and r²SCAN ran the lowest that went another way, if that was about as low. Other neighbours' hops, and the vacancy's way back round the guest, weren't tried.", "definitions": "The substitution energy is that of exchanging a host atom for the guest, with both elements as reservoirs. It and the binding count from any lower state to which the host relaxed once its atom was put back (host_settled_by_eV). A vacancy's formation energy is against its own element too. The binding is positive where the guest makes the vacancy cheaper to form. The barrier is the path's top over its start. The activation over the host's own atom is the guest's barrier, less that atom's on the same hop and less the binding. An element's reference is its crystal, relaxed in each functional: black P, which swells by over 30% in RPBE; body-centred cubic W. A rate is (kT/h) exp(−barrier/kT), with that prefactor assumed, for a guest that is already at the start. It ignores the hop back, and so is no rate of diffusion. Neighbours lie within 0.45 Å of the sum of the two covalent radii. Charges and volumes are Bader's, and are null where the program warned of unstable basins at or beside the guest, and for Be, whose charges proved erratic. Moments are Hirshfeld's, and in a host that is otherwise no magnet a small one on the cell alone may be an artefact. atoms_near lists those within 3.6 Å of the guest, by their x, y and z from it in Å. band is at the one k-point, and gives each image's distance of the guest from its start in Å, and its energy in eV. Of the other bands, an unfinished one was usually stopped as too high, so its top is no saddle, and one to no well ends under 0.05 eV below its top. band's_warnings are the program's own codes. estimated_change_at_a_relaxed_volume_eV comes from the pressures and the bulk modulus, and isn't included in any value.", "lab_check": "This sort of host hasn't been checked. In metallic glasses, changes between guests in the main method's mean activation over the host's own atom missed those in measured activation energies of diffusion by 105% of their size.", "known_errors": "Sites differ, and one guest's barriers in one host scatter by a median 60% of their mean. A missed path leaves a barrier too high. Twice as many bowed paths from another seed moved 48 barriers by a mean of 0.000 eV (0.0% of their mean size). Going from the one k-point to the mesh moved 1309 barriers of voids and vacancies by a mean of 0.05 eV (5% of their mean size), and a 3×3×3 mesh then moved 16 voids' barriers by a mean of 0.02 eV (1% of their mean size). VASP's r²SCAN, on the same structures, differed from 23 barriers by a mean of 0.005 eV (0.5% of their mean size). The test of a top's order left 13 voids' barriers unchanged, 12 of them in metallic glasses. Three more, in trial cells of nitrides, gave no comparison, as the repeat found a lower start. No larger cell was tried.", "the_host": {"cells": "3 periodic cells with no surface, chosen from four or five for a low energy and no strong Bragg peak, though so small a cell can be partly ordered or demixed. Learned potentials quenched them from the melt (NEP89, under 1 GPa, at about 2 and 10 K/ps). The learned PET-MAD-S 1.6 annealed each briefly and kept whichever of 580 or more local disturbances, swaps of unlike atoms among them, lowered it, and r²SCAN relaxed it to about zero stress. Such a glass can still settle further, and a deposited film can be more porous, less pure or crystalline.", "atoms_in_a_cell": {"Si": 72, "W": 36}, "in_r²SCAN_without_spin": {"density_g_cm3": 9.02, "one_cell's_rough_bulk_modulus_GPa": 180, "states_at_the_Fermi_level_per_eV_and_atom": 0.32, "mean_Bader_charges_e": {"Si": -0.1, "W": 0.2}}}, "over_the_hops": {"on_W_sites": {"substitution_energy_eV": {"count": 4, "mean": {"r²SCAN": 1.43, "PBEsol": 1.22, "RPBE": 1.31}, "r²SCAN's_range": [0.62, 2.02], "r²SCAN's_standard_error": 0.32, "methods'_agreement_beyond_0.05_eV": {"on_each_member's_sign": {"agree": 4, "disagree": 0}, "on_each_pair's_order": {"agree": 5, "disagree": 1}}}, "binding_to_the_vacancy_eV": {"count": 2, "mean": {"r²SCAN": 0.69, "PBEsol": 0.44, "RPBE": 0.55}, "r²SCAN's_range": [0.63, 0.75], "r²SCAN's_standard_error": 0.06, "methods'_agreement_beyond_0.05_eV": {"on_each_member's_sign": {"agree": 2, "disagree": 0}, "on_each_pair's_order": {"agree": 1, "disagree": 0}}}, "barrier_eV": {"count": 4, "mean": {"r²SCAN": 0.98, "PBEsol": 0.89, "RPBE": 0.91}, "r²SCAN's_range": [0.82, 1.13], "r²SCAN's_standard_error": 0.08, "methods'_agreement_beyond_0.05_eV": {"on_each_member's_sign": {"agree": 4, "disagree": 0}, "on_each_pair's_order": {"agree": 4, "disagree": 1, "too_close_to_tell": 1}}}, "activation_over_the_host's_own_atom_eV": {"count": 2, "mean": {"r²SCAN": -1.45, "PBEsol": -1.33, "RPBE": -1.37}, "r²SCAN's_range": [-1.82, -1.08], "r²SCAN's_standard_error": 0.37, "methods'_agreement_beyond_0.05_eV": {"on_each_member's_sign": {"agree": 2, "disagree": 0}, "on_each_pair's_order": {"agree": 1, "disagree": 0}}}}}, "hops": [{"hop": 1, "cell": 1, "between_sites_of": "W", "no_binding": "Beside the vacancy the guest led to an arrangement that is lower for the host's own atom too, and that gain would count as binding.", "barrier_eV": {"r²SCAN": 0.88, "PBEsol": 0.5, "RPBE": 0.76}, "end_over_start_eV": {"r²SCAN": 0.07, "PBEsol": -0.02, "RPBE": 0.1}, "substitution_energy_eV": {"r²SCAN": 1.85, "PBEsol": 1.79, "RPBE": 1.76}, "barrier_of_the_host's_own_atom_eV": {"r²SCAN": 3.1, "PBEsol": 2.87, "RPBE": 2.85}, "vacancy's_formation_energy_with_no_guest_eV": {"PBEsol": 0.67, "RPBE": 0.39}, "log10_of_the_hop's_rate_per_s": {"100 °C": {"r²SCAN": 1.0, "PBEsol": 6.1, "RPBE": 2.7, "spread": 5.1}, "400 °C": {"r²SCAN": 6.6, "PBEsol": 9.4, "RPBE": 7.5, "spread": 2.8}}, "in_r²SCAN": {"with_no_vacancy": {"distance_from_the_site_Å": 0.7, "neighbours": {"Si": {"count": 4, "shortest_Å": 2.2, "mean_Å": 2.36}, "W": {"count": 1, "shortest_Å": 2.71, "mean_Å": 2.71}}, "charge_e": -1.44, "volume_Å³": 19.5, "moment_μB": 0.0}, "at_the_start": {"neighbours": {"Si": {"count": 3, "shortest_Å": 2.22, "mean_Å": 2.23}}, "charge_e": -1.6, "volume_Å³": 21.8, "moment_μB": 0.0, "atoms_near": "Si 2.00 0.21 0.93; Si -1.58 0.86 1.30; Si 0.61 1.22 -1.77; Si -2.64 -0.28 -1.30; Si 0.72 -2.86 0.51; Si -0.70 -0.53 -2.92; Si -1.79 -2.02 1.48; Si 1.35 2.65 1.07; Si 2.49 -0.12 -2.03; Si -0.79 -2.76 -1.52"}, "at_the_top": {"neighbours": {"Si": {"count": 3, "shortest_Å": 2.26, "mean_Å": 2.39}}, "charge_e": -1.15, "volume_Å³": 20.0, "moment_μB": 0.0}, "moving_most_across_the_top": "the guest", "at_the_end": {"neighbours": {"Si": {"count": 3, "shortest_Å": 2.2, "mean_Å": 2.25}, "W": {"count": 1, "shortest_Å": 2.78, "mean_Å": 2.78}}, "charge_e": -1.58, "volume_Å³": 22.6, "moment_μB": 0.0}, "jump_Å": 3.92, "neighbours_left_behind": 3, "other_atoms_that_moved_over_1_Å": ["Si 2.1", "Si 1.5", "Si 1.3", "Si 1.1"], "band": [[0.0, 0.0], [0.3, 0.67], [0.3, 0.53], [0.5, 0.53], [0.8, 0.41], [1.1, 0.65], [2.1, 0.9], [3.0, 0.79], [3.1, 0.84], [3.2, 0.09], [3.9, 0.18]], "band's_warnings": ["neb_end_point"], "other_bands'_tops_eV": ["0.90"], "moved_with_spin": false, "rise_in_the_cell's_pressure_from_start_to_top_GPa": -1.24, "estimated_change_at_a_relaxed_volume_eV": {"barrier": 0.03}}}, {"hop": 2, "cell": 1, "between_sites_of": "W", "barrier_eV": {"r²SCAN": 1.13, "PBEsol": 1.04, "RPBE": 1.04}, "end_over_start_eV": {"r²SCAN": 0.58, "PBEsol": 0.7, "RPBE": 0.64}, "substitution_energy_eV": {"r²SCAN": 1.24, "PBEsol": 0.89, "RPBE": 1.06}, "binding_to_the_vacancy_eV": {"r²SCAN": 0.63, "PBEsol": 0.27, "RPBE": 0.4}, "activation_over_the_host's_own_atom_eV": {"r²SCAN": -1.82, "PBEsol": -1.66, "RPBE": -1.6}, "barrier_of_the_host's_own_atom_eV": {"r²SCAN": 2.32, "PBEsol": 2.43, "RPBE": 2.23}, "vacancy's_formation_energy_with_no_guest_eV": {"r²SCAN": 2.34, "PBEsol": 2.19, "RPBE": 1.98}, "log10_of_the_hop's_rate_per_s": {"100 °C": {"r²SCAN": -2.4, "PBEsol": -1.1, "RPBE": -1.1, "spread": 1.3}, "400 °C": {"r²SCAN": 4.7, "PBEsol": 5.4, "RPBE": 5.4, "spread": 0.7}}, "in_r²SCAN": {"with_no_vacancy": {"distance_from_the_site_Å": 0.9, "neighbours": {"Si": {"count": 3, "shortest_Å": 2.34, "mean_Å": 2.46}, "W": {"count": 2, "shortest_Å": 2.4, "mean_Å": 2.4}}, "charge_e": -0.98, "volume_Å³": 16.4, "moment_μB": 0.0}, "at_the_start": {"neighbours": {"Si": {"count": 2, "shortest_Å": 2.35, "mean_Å": 2.38}, "W": {"count": 2, "shortest_Å": 2.39, "mean_Å": 2.42}}, "charge_e": -1.04, "volume_Å³": 16.8, "moment_μB": 0.0, "atoms_near": "Si -1.87 -0.76 -1.20; W 1.67 -1.40 0.98; Si 1.24 1.13 -1.73; W 0.23 0.91 2.28; Si 0.84 2.52 0.24; Si -0.93 -1.61 1.95; Si -1.42 1.82 -1.41; Si 1.44 -1.96 -1.42; Si -1.77 2.27 1.10; Si 3.08 0.72 1.12; Si -0.91 -0.06 -3.26"}, "at_the_top": {"neighbours": {"Si": {"count": 3, "shortest_Å": 2.25, "mean_Å": 2.26}, "W": {"count": 1, "shortest_Å": 2.45, "mean_Å": 2.45}}, "charge_e": -1.42, "volume_Å³": 20.7, "moment_μB": 0.0, "atoms_near": "Si -1.60 0.54 -1.48; Si 1.73 -0.81 -1.21; Si -0.47 -0.49 2.16; W 2.00 -0.39 1.35; Si -2.85 -0.19 0.97; Si 1.68 2.13 -1.36; Si -0.80 2.90 -0.97; Si 0.36 -1.44 -2.98; W 0.83 1.93 2.69; Si 1.60 -3.07 0.97"}, "moving_most_across_the_top": "the guest", "at_the_end": {"neighbours": {"Si": {"count": 4, "shortest_Å": 2.23, "mean_Å": 2.36}}, "charge_e": -1.36, "volume_Å³": 20.0, "moment_μB": 0.0}, "jump_Å": 3.28, "neighbours_left_behind": 3, "other_atoms_that_moved_over_1_Å": [], "band": [[0.0, 0.0], [0.1, 0.2], [0.2, 0.5], [0.7, 0.85], [1.2], [1.9, 0.71], [2.3, 0.4], [2.4, 0.57], [2.8, 0.72], [2.9, 0.67], [3.3, 0.59]], "band's_warnings": ["neb_end_point"], "other_bands'_tops_eV": ["1.99"], "moved_with_spin": false, "rise_in_the_cell's_pressure_from_start_to_top_GPa": -0.14, "estimated_change_at_a_relaxed_volume_eV": {"barrier": 0.0}}}, {"hop": 3, "cell": 2, "between_sites_of": "W", "doubts": ["Some of these results are doubtful; see the notes after them."], "barrier_eV": {"r²SCAN": 1.1, "PBEsol": 1.22, "RPBE": 1.01}, "end_over_start_eV": {"r²SCAN": 1.05, "RPBE": 0.99}, "substitution_energy_eV": {"r²SCAN": 0.62, "RPBE": 0.66}, "binding_to_the_vacancy_eV": {"r²SCAN": 0.75, "PBEsol": 0.61, "RPBE": 0.69}, "activation_over_the_host's_own_atom_eV": {"r²SCAN": -1.08, "PBEsol": -1.0, "RPBE": -1.14}, "barrier_of_the_host's_own_atom_eV": {"r²SCAN": 1.42, "PBEsol": 1.6, "RPBE": 1.46}, "vacancy's_formation_energy_with_no_guest_eV": {"PBEsol": 1.51}, "log10_of_the_hop's_rate_per_s": {"100 °C": {"r²SCAN": -1.9, "PBEsol": -3.5, "RPBE": -0.8, "spread": 2.7}, "400 °C": {"r²SCAN": 4.9, "PBEsol": 4.0, "RPBE": 5.6, "spread": 1.6}}, "in_r²SCAN": {"with_no_vacancy": {"distance_from_the_site_Å": 0.7, "neighbours": {"Si": {"count": 4, "shortest_Å": 2.29, "mean_Å": 2.44}, "W": {"count": 3, "shortest_Å": 2.56, "mean_Å": 2.63}}, "charge_e": -1.16, "volume_Å³": 17.0, "moment_μB": 0.0}, "at_the_start": {"neighbours": {"Si": {"count": 3, "shortest_Å": 2.29, "mean_Å": 2.32}, "W": {"count": 1, "shortest_Å": 2.51, "mean_Å": 2.51}}, "charge_e": -1.39, "volume_Å³": 20.0, "moment_μB": 0.0, "atoms_near": "Si 0.17 -0.30 -2.26; Si -2.31 0.03 -0.35; Si -0.83 -2.11 0.60; W 0.83 1.59 1.75; Si -1.24 2.26 0.57; Si -0.65 -0.42 2.70; Si 2.60 0.00 1.15; Si -0.11 2.93 -1.59; Si 2.35 2.52 -0.09; Si 2.97 0.04 -1.96"}, "at_the_top": {"neighbours": {"Si": {"count": 4, "shortest_Å": 2.3, "mean_Å": 2.33}}, "charge_e": -1.32, "volume_Å³": 21.4, "moment_μB": 0.0}, "moving_most_across_the_top": "the guest", "at_the_end": {"neighbours": {"Si": {"count": 5, "shortest_Å": 2.34, "mean_Å": 2.41}}, "charge_e": -1.22, "volume_Å³": 20.5, "moment_μB": 0.0}, "jump_Å": 2.83, "neighbours_left_behind": 2, "other_atoms_that_moved_over_1_Å": [], "band": [[0.0, 0.0], [0.1, 0.0], [0.6, 0.43], [1.5, 0.63], [1.6, 0.49], [1.6, 0.5], [2.1, 0.74], [2.3, 1.06], [2.6], [2.7], [2.8, 1.18]], "other_bands'_tops_eV": ["1.26"], "moved_with_spin": false, "rise_in_the_cell's_pressure_from_start_to_top_GPa": 1.05, "estimated_change_at_a_relaxed_volume_eV": {"barrier": -0.04}}, "notes_on_the_results": {"doubts": ["At the start, a host atom lies over 1 Å from its place in the hop of the host's own atom.", "At the end, a host atom lies over 1 Å from its place in the hop of the host's own atom."]}}, {"hop": 4, "cell": 3, "between_sites_of": "W", "no_binding": "The guest's places with and without the vacancy are 1.3 Å apart, so the difference between two sites might count as binding.", "doubts": ["At the start, the guest lies over 1 Å from its place in the hop of the host's own atom."], "barrier_eV": {"r²SCAN": 0.82, "PBEsol": 0.8, "RPBE": 0.82}, "end_over_start_eV": {"r²SCAN": 0.57, "PBEsol": 0.86, "RPBE": 0.71}, "substitution_energy_eV": {"r²SCAN": 2.02, "PBEsol": 1.71, "RPBE": 1.78}, "barrier_of_the_host's_own_atom_eV": {"r²SCAN": 2.56, "PBEsol": 2.48, "RPBE": 2.4}, "vacancy's_formation_energy_with_no_guest_eV": {"r²SCAN": 1.39, "PBEsol": 1.53, "RPBE": 1.28}, "log10_of_the_hop's_rate_per_s": {"100 °C": {"r²SCAN": 1.9, "PBEsol": 2.1, "RPBE": 1.9, "spread": 0.2}, "400 °C": {"r²SCAN": 7.0, "PBEsol": 7.2, "RPBE": 7.0, "spread": 0.2}}, "in_r²SCAN": {"with_no_vacancy": {"distance_from_the_site_Å": 0.8, "neighbours": {"Si": {"count": 5, "shortest_Å": 2.31, "mean_Å": 2.37}, "W": {"count": 1, "shortest_Å": 2.51, "mean_Å": 2.51}}, "charge_e": -1.37, "volume_Å³": 17.3, "moment_μB": 0.0}, "at_the_start": {"neighbours": {"Si": {"count": 4, "shortest_Å": 2.22, "mean_Å": 2.4}, "W": {"count": 2, "shortest_Å": 2.47, "mean_Å": 2.54}}, "charge_e": -1.31, "volume_Å³": 18.6, "moment_μB": 0.0, "atoms_near": "Si 0.36 -0.47 2.15; Si -2.03 -0.86 -0.92; Si 1.31 0.26 -2.03; W 0.63 2.38 -0.20; Si -1.62 1.58 -1.20; W 2.59 -0.24 0.12; Si 1.44 -2.48 0.50; Si 0.79 1.77 2.20; Si 0.66 -1.92 -2.69; Si -2.88 -1.25 1.23; Si -0.45 -3.48 -0.75"}, "at_the_top": {"neighbours": {"Si": {"count": 5, "shortest_Å": 2.16, "mean_Å": 2.39}}, "charge_e": -1.36, "volume_Å³": 20.4, "moment_μB": 0.0, "atoms_near": "Si 1.99 -0.31 0.79; Si -1.90 -1.15 0.17; Si -0.22 1.41 -1.96; Si -1.17 -0.82 -2.11; Si -0.56 -0.58 2.47; Si -2.55 0.95 1.43; Si 2.11 1.90 1.25; Si -0.53 1.84 2.61; W 1.99 2.47 -1.17; Si 2.28 0.32 -2.67; W -3.29 0.43 -1.28"}, "moving_most_across_the_top": "the guest", "at_the_end": {"neighbours": {"Si": {"count": 4, "shortest_Å": 2.2, "mean_Å": 2.27}}, "charge_e": null, "moment_μB": 0.0}, "jump_Å": 2.47, "neighbours_left_behind": 5, "other_atoms_that_moved_over_1_Å": [], "band": [[0.0, 0.0], [0.3, 0.21], [0.8, 0.43], [1.1, 0.37], [1.3, 0.64], [1.6, 0.89], [2.0, 0.68], [2.3, 0.6], [2.4, 0.63], [2.5, 0.67], [2.5, 0.65]], "band's_warnings": ["neb_end_point"], "other_bands'_tops_eV": ["0.92"], "moved_with_spin": false, "rise_in_the_cell's_pressure_from_start_to_top_GPa": 0.05, "estimated_change_at_a_relaxed_volume_eV": {"barrier": 0.0}}}], "run_times": ["r²SCAN relaxations and elastic bands in our DFT code, for a hop into a vacancy, 4 runs (107 atoms): 31 to 55 s each on one H200.", "searches for lower electronic states, and single points in r²SCAN, PBEsol and RPBE, in our DFT code, 6 runs (107 to 108 atoms): 21 to 77 s each on one H200.", "a search for paths on the learned potential PET-MAD-S 1.6, 4 runs (107 atoms): 683 to 812 s each on 4 vCPUs (AMD EPYC).", "r²SCAN relaxations and elastic bands in our DFT code, for a hop into a vacancy, 4 runs (107 atoms): 54 to 80 s each on one H100.", "searches for lower electronic states, and single points in r²SCAN, PBEsol and RPBE, in our DFT code, 9 runs (107 to 108 atoms): 24 to 76 s each on one H100.", "r²SCAN relaxations in our DFT code, of a guest on the host's site, 4 runs (108 atoms): 125 to 167 s each on 8 vCPUs (AMD EPYC 9755).", "r²SCAN relaxation of an element's crystal in our DFT code, 2 runs (1 to 4 atoms): 9 to 27 s each on 8 vCPUs (AMD EPYC).", "PBEsol relaxation of an element's crystal in our DFT code, 2 runs (1 to 4 atoms): 7 to 21 s each on 8 vCPUs (AMD EPYC).", "RPBE relaxation of an element's crystal in our DFT code, 2 runs (1 to 4 atoms): 8 to 36 s each on 8 vCPUs (AMD EPYC)."]}